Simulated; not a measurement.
{"step": "CHC(O)CC(C)O* + O* → CC(O)CC(C)O* + OH*", "face": "Mo(321)", "about": "Part of a network of reactions for the thermal atomic layer deposition of Mo on itself. The slab was cut from the crystal at rev-vdW-DF2's lattice (a = 3.149 Å), and is 8.2 Å thick, with its lowest 45% of atoms held. It has narrow (110) terraces, between close-packed steps. In rev-vdW-DF2's tests of this slab with Cl, CO and an adatom, a finer k-mesh than the energies' moved an energy of adsorption by up to 0.02 eV (0.9%), a wider cell (where the site was the same) by 0.010 eV (0.5%), and more held layers by 0.007 eV (0.4%), where the percentages are of those energies' mean size.", "method": "Plane-wave PAW DFT in our DFT code. rev-vdW-DF2 made the structures and vibrations, from starts that learned potentials proposed, and r²SCAN+rVV10, optB88-vdW and RPBE are single points on those structures. optB88-vdW is close kin to rev-vdW-DF2, so their agreement shows little, and RPBE has no dispersion, so it binds large fragments too weakly. A star marks what is adsorbed. Each fragment is alone in its cell on a clean face, where a film that grows is crowded and rough. Energies are electronic, with no zero-point energy unless they say so. The slab is Mo66, with its lowest 30 atoms held, in a cell of 1.11 nm² by 22.5 Å, with a dipole correction. Its k-mesh is 2×2 shifted for structures and 3×3 for energies, which are extrapolated from a Gaussian smearing of 0.2 eV. Each energy had a search for lower electronic states. rev-vdW-DF2's also tested for a magnet, and the other methods have spin only where it found one. Wavenumbers are with the slab held still, so by the reduced mass the stretch of a bond to one of its atoms is too low, by up to about half where that atom is much the lighter. Reactants and products are each at their lowest found, and apart, from runs that aren't among those timed here. Atoms count as bonded within 1.22 times the sum of their covalent radii plus 0.1 Å, and hollows of different stacking aren't told apart.", "search": "The learned potential PET-MAD began 18 scans and 40 guesses with the bonds half made, and refined the lowest, which it also tried at 24 other places. Another learned potential climbed from 32 copies of the lowest tops. DFT tried 3 of the lowest paths, and a lower one may exist. Moves between sites and conformers are taken to be faster than the step. One calculator jumped between all these structures, which is the likely cause of any warning on its trajectory's energy.", "known_errors": ["Against 15 barriers of small molecules on Ru, Rh, Ir and NiAl, derived from measurements (three are those of functionals that match molecular beams, one of them RPBE), the mean absolute error was 0.41 eV (46% of the mean size) in rev-vdW-DF2, 0.50 (55%) in r²SCAN+rVV10, 0.35 (39%) in optB88-vdW and 0.16 (18%) in RPBE. On average rev-vdW-DF2 put the 7 from the gas 0.56 eV (77%) too low, the 5 splittings on the surface 0.29 eV (31%) too low and the 3 recombinations 0.28 eV (22%) too high. In rev-vdW-DF2, 29 differences between them of over 0.2 eV (0.87 on average) were 58% off, and 86% had the right sign. So rev-vdW-DF2 missed our pass mark (0.2 eV and 25%, with differences under 50% off and 85% right in sign). RPBE met it. Trends between faces are barely tested. No measured case had a halogen, a precursor or a large ligand, or was on Mo or a silicide.", "A random 162 steps were searched again on PET-MAD alone, about three times as hard and from another seed. In rev-vdW-DF2 its top was over 0.1 eV lower (about 14% of a typical barrier) in 24, and that much higher in 11. Only 10 of the lower ones were converged saddles that lead to the products, and those were at most 0.5 eV lower.", "As a test of the program alone, VASP made r²SCAN+rVV10 single points on the same structures for 1099 steps of smaller fragments without spin. Its barriers differed from our DFT code's by a mean 0.004 eV (0.6% of their mean size), and by at most 0.03."], "outcome": "The top is a saddle that was converged on DFT's forces, with a negative curvature along its mode. DFT relaxations from its two sides gave the structures before and after it. Those could stop at 0.05 eV/Å, so either may be a shelf and no true minimum.", "top_above_the_reactants_eV": {"rev-vdW-DF2": 1.64, "r²SCAN+rVV10": 1.68, "optB88-vdW": 1.7, "RPBE": 1.77, "range": "0.13 eV, 8% of their mean size (0.06 eV without RPBE)"}, "reaction_energy_eV": {"rev-vdW-DF2": 0.86, "r²SCAN+rVV10": 0.86, "optB88-vdW": 0.86, "RPBE": 0.7, "range": "0.16 eV, 20% of their mean size (0.00 eV without RPBE)", "signs": "agree"}, "rates": {"about": "By transition-state theory, at kT/h over the highest in free energy of the top and the two sides, with no tunnelling, diffusion or count of equivalent paths. Where two fragments meet, a constant is per site, and is to be multiplied by both coverages. The adsorbate's atoms vibrate harmonically on a rigid slab, with imaginary modes and those under 50 cm⁻¹ raised to that, which understates the entropy of what is loosely bound.", "°C": [200, 300, 400], "forward": {"rev-vdW-DF2_zero_point_change_to_the_top_eV": -0.14, "rev-vdW-DF2_prefactor_over_the_top_at_300_°C_per_s": "1.3e+13", "log10_rate_constant_per_s": {"rev-vdW-DF2": [-2.9, -0.1, 1.9], "r²SCAN+rVV10": [-3.4, -0.4, 1.6], "optB88-vdW": [-3.6, -0.6, 1.5], "RPBE": [-4.3, -1.2, 1.0], "range": [1.4, 1.1, 0.9], "range_without_RPBE": [0.7, 0.5, 0.4]}}, "backward": {"rev-vdW-DF2_zero_point_change_to_the_top_eV": -0.14, "rev-vdW-DF2_prefactor_over_the_top_at_300_°C_per_s": "3.1e+12", "log10_rate_constant_per_s": {"rev-vdW-DF2": [5.6, 6.8, 7.7], "r²SCAN+rVV10": [5.3, 6.5, 7.4], "optB88-vdW": [5.0, 6.3, 7.2], "RPBE": [2.6, 4.3, 5.6], "range": [3.0, 2.5, 2.1], "range_without_RPBE": [0.6, 0.5, 0.5]}}}, "in_rev-vdW-DF2": {"apart": {"CHC(O)CC(C)O*": "C to 4 Mo; C to 3 Mo; O to 2 Mo (×2); C to 2 Mo (×3)", "O*": "O to 3 Mo", "CC(O)CC(C)O*": "C to 3 Mo (×2); C to 2 Mo (×2); O to 2 Mo (×2); C to 4 Mo", "OH*": "O to 2 Mo"}, "along_the_path": {"before": {"eV_against_the_top_on_the_structures_mesh": -1.06, "parting_C6–H7_Å": 1.1, "forming_H7–O9_Å": 2.03, "bonded": "C to 4 Mo; C to 3 Mo; O to 2 Mo (×2); C to 2 Mo (×3); O to 3 Mo"}, "top": {"eV_against_the_top_on_the_structures_mesh": 0.0, "parting_C6–H7_Å": 1.51, "forming_H7–O9_Å": 1.19, "bonded": "C to 4 Mo; C to 3 Mo; O to 2 Mo (×2); C to 2 Mo (×3); O to 3 Mo"}, "after": {"eV_against_the_top_on_the_structures_mesh": -0.79, "parting_C6–H7_Å": 3.51, "forming_H7–O9_Å": 0.97, "bonded": "C to 4 Mo; C to 3 Mo (×2); O to 2 Mo (×3); C to 2 Mo (×2)"}}, "at_the_top": {"bonds_to_the_slab_Å": {"C1–Mo(s)": [2.12, 2.13, 2.25, 2.37], "C2–Mo(s)": [2.35, 2.54, 2.64], "O3–Mo(s)": [2.12, 2.18], "C4–Mo(s)": [2.17, 2.34], "C5–Mo(s)": [2.52, 2.63], "C6–Mo(s)": [2.0, 2.3], "O8–Mo(s)": [2.16, 2.19], "O9–Mo(s)": [2.08, 2.13, 2.28]}, "own_bonds_Å": {"C1–C2": 1.44, "C2–O3": 1.4, "C2–C4": 1.42, "C4–C5": 1.46, "C5–C6": 1.4, "C5–O8": 1.38, "H7–O9": 1.19}, "bader_charge_e": -4.05, "bader_charges_e": {"C1": -0.87, "C2": 0.36, "O3": -1.05, "C4": -0.4, "C5": 0.41, "C6": -0.76, "H7": 0.46, "O8": -1.07, "O9": -1.13}, "work_function_eV": {"clean": 4.45, "with_it": 4.78}, "d_band_centre_of_the_bonded_atoms_when_clean_eV": -0.2, "largest_move_of_a_slab_atom_Å": 0.17, "wavenumbers_cm-1": "1443i 171 220 281 310 326 333 360 373 403 410 423 444 482 541 557 596 636 767 835 906 986 1104 1174 1201 1318 1362", "structure_Å": "C1 0.00 0.00 0.15; C2 -1.13 0.46 0.91; O3 -1.96 -0.49 1.52; C4 -1.54 1.80 0.69; C5 -2.88 2.31 0.97; C6 -3.07 3.63 0.55; H7 -4.49 4.02 0.86; O8 -3.90 1.54 1.52; O9 -5.64 3.79 0.72; Mo(s) -1.44 0.76 -1.40; Mo(s) 0.59 -1.20 -1.49; Mo(s) 1.49 1.30 -0.66; Mo(s) -1.40 -1.91 0.04; Mo(s) -3.59 -0.08 0.13; Mo(s) -0.55 3.23 -0.59; Mo(s) -3.48 2.60 -1.46; Mo(s) -2.55 5.14 -0.65; Mo(s) -5.52 1.76 0.07; Mo(s) -5.48 4.51 -1.43; Mo(s) -7.60 3.74 0.04"}}, "run_times": ["a search for a fragment's poses with the learned potential PET-MAD (74 atoms): 610 s on 16 vCPUs (AMD EPYC).", "a search for a step's saddles with the learned potential PET-MAD (75 atoms): 1,062 s on 16 vCPUs (Intel Xeon).", "rev-vdW-DF2 search for a saddle and its ends in our DFT code, with the learned potential PET-MAD choosing the steps, 2 runs (75 atoms): 429 to 717 s each on 16 vCPUs (AMD EPYC).", "rev-vdW-DF2 relaxation of a slab in our DFT code (66 atoms): 29 s on 16 vCPUs (AMD EPYC).", "rev-vdW-DF2 single point on a slab in our DFT code, with a search for lower electronic states, 3 runs (66 to 75 atoms): 15 to 299 s each on 16 vCPUs (AMD EPYC).", "r²SCAN+rVV10 single point on a slab in our DFT code, with a search for lower electronic states, 2 runs (66 to 75 atoms): 109 to 505 s each on 16 vCPUs (AMD EPYC, Intel Xeon).", "optB88-vdW single point on a slab in our DFT code, with a search for lower electronic states, 2 runs (66 to 75 atoms): 31 to 131 s each on 16 vCPUs (AMD EPYC, Intel Xeon).", "RPBE single point on a slab in our DFT code, with a search for lower electronic states, 2 runs (66 to 75 atoms): 29 to 167 s each on 16 vCPUs (AMD EPYC, Intel Xeon).", "searches for saddles and their ends with a learned potential, and not DFT (75 atoms): 23 s on one shared H100.", "rev-vdW-DF2 force constants of an adsorbate by finite differences in our DFT code, 2 runs (75 atoms): 346 to 1,014 s each on 16 vCPUs (AMD EPYC, Intel Xeon)."]}